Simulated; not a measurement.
{"material": "amorphous Sb₅₃Te₂₆Se₂₁", "nominal_atomic_percent": {"Sb": 53.0, "Se": 21.0, "Te": 26.0}, "how_its_cells_were_made": "A learned potential (a NEP) cooled 6 melts of about 100 atoms (starting temperature 1200 K) at 0.7 to 6.3 K/ps, under 0.3 GPa, and another, PET-MAD, annealed them. VASP, in r²SCAN+rVV10 without spin, then relaxed each glass's atoms and volume at 0 K. The melts were cooled under a load, which was chosen to bring six trial glasses near their measured densities. So fast a quench leaves more disorder than a real glass has, and the composition may really crystallise or unmix.", "cells": 6, "density": {"method": "The volume that VASP's r²SCAN+rVV10 gave after the learned potential's quench.", "known_error": "It was about 4% under the measured density in 32 chalcogenide glasses and films.", "g_per_cm3": 5.74}, "thermal_conductivity": {"method": "Calculated by the harmonic theory of Allen and Feldman, in r²SCAN+rVV10 without spin, by our plane-wave PAW DFT code. That relaxed each cell's atoms again at its volume, to 0.003 eV/Å, and found its force constants by perturbation theory, at 300 eV and Γ. They were interpolated to 4×4×4 wavevectors, with the long-ranged forces of the Born charges. Those forces are left out in cells 2, 3 and 6, where the filled and empty levels at that k-point, which may be a defect's, lie within 0.5 eV, and the levels there are smeared by 0.05 eV. A mode's diffusivity sums its couplings to the others by the heat flux, and we gave that sum's delta function a Gaussian's standard deviation of 0.28 to 0.29 meV, which is four spacings of the lower half of the modes. The modes have Bose–Einstein statistics, and the structure is frozen at every temperature. Anharmonicity, the long free paths of sound waves, any electrons' heat and a film's interfaces are left out. In cell 5, the few modes under 5 cm⁻¹ are counted as carrying no heat, since the interpolation doesn't give them reliably. We do that in any cell where they would carry over a tenth of it.", "known_error": "It usually reads low, and it failed its check on changes. For about 35 chalcogenide glasses and films at room temperature, it gave a median of about 0.75 of the measured value, and 0.6 to 1.15 for eight in ten. Most bulk selenides read about 0.7, as did Ge₂Sb₂Te₅, the best-measured film, while one laboratory's films and two Te-rich glasses mostly read high. It followed the changes among bulk Ge–Ga–Se glasses, but among like tellurides it did worse than assuming none. Other temperatures are unchecked, and many such glasses soften or crystallise below 600 K.", "numerical_tests": "In tests on about ten chalcogenide cells, another k-point moved the value at 300 K by up to 4%, and the recommended 500 eV by about 1% at most. Leaving out the Born charges' forces lowered it by 2 to 6%. VASP's force constants, with our own sum, gave 7% more in one cell. Twice the atoms moved GeSe₂'s by −1 ± 3%.", "cautions": ["Some of these results are doubtful; see the notes after them."], "at_300_k_w_per_m_k": 0.163, "its_standard_error_over_the_cells": 0.006, "by_cell_at_300_k_w_per_m_k": {"1": 0.159, "2": 0.17, "3": 0.155, "4": 0.162, "5": 0.146, "6": 0.186}, "thermal_diffusivity_at_300_k_mm2_per_s": 0.133, "by_temperature_w_per_m_k": {"100 K": 0.152, "150 K": 0.159, "200 K": 0.161, "250 K": 0.162, "300 K": 0.163, "400 K": 0.164, "500 K": 0.164, "600 K": 0.164}, "notes_on_the_results": {"cautions": ["In cells 1, 2 and 3, some interpolated modes away from Γ are imaginary, and are left out.", "In cell 2, halving or doubling the Gaussian changes the value at 100 K by 11%.", "With the modes under 5 cm⁻¹ left in, halving or doubling the Gaussian changes the value at 300 K by 19% in cell 5. Without them its effect is untested."]}}, "minimum_thermal_conductivity": {"method": "Cahill and Pohl's formula, for comparison, with the speeds of sound from Voigt's averages of VASP's r²SCAN+rVV10 elastic constants. For those a learned potential proposed how the ions follow a strain.", "known_error": "It reads high. For about 35 chalcogenides, the value at 300 K was a median 1.3 times the measured one, and 1.1 to 2.1 for eight in ten. Such cells' Young's moduli average about 14% under the measured ones, so the speeds are probably a little low.", "longitudinal_and_transverse_speeds_km_per_s": [2.28, 1.19], "at_300_k_w_per_m_k": 0.25, "at_high_temperature_w_per_m_k": 0.25}, "thermodynamics": {"method": "Our harmonic sums over the same r²SCAN+rVV10 modes of our DFT code, at constant volume.", "known_error": "They weren't checked against measurements. They leave out anharmonicity, expansion, the glass transition and the configurational entropy.", "heat_capacity_j_per_g_k": {"100 K": 0.179, "150 K": 0.199, "200 K": 0.207, "250 K": 0.211, "300 K": 0.213, "400 K": 0.215, "500 K": 0.216, "600 K": 0.217}, "vibrational_entropy_at_300_k_j_per_k_and_mole_of_atoms": 48.4, "zero_point_energy_mev_per_atom": 18.6}, "vibrations": {"method": "Our sums over the same harmonic r²SCAN+rVV10 modes and Allen–Feldman diffusivities of our DFT code, with the cells pooled. A participation ratio is 1 where all atoms share a mode's energy equally.", "known_error": "They weren't checked against measurements. In four cells of various glasses, VASP's wavenumbers agreed within about 5 cm⁻¹ (root mean square). So small a cell describes the lowest band poorly, and overstates a localised mode's participation ratio.", "columns": ["per cent of the modes", "their mean diffusivity in mm²/s", "per cent of the conductivity at 300 K", "their mean participation ratio at Γ", "per cent of the infrared intensity at Γ, by the Born charges of cells 1, 4 and 5"], "by_wavenumber_per_cm": {"0 to 20": [3.3, 0.537, 13.7, 0.43, 1.0], "20 to 40": [11.6, 0.287, 25.5, 0.52, 4.0], "40 to 60": [15.6, 0.197, 23.4, 0.51, 8.1], "60 to 80": [15.2, 0.146, 17.0, 0.46, 10.2], "80 to 100": [10.1, 0.096, 7.3, 0.34, 12.3], "100 to 120": [5.9, 0.058, 2.5, 0.17, 11.6], "120 to 140": [7.6, 0.049, 2.8, 0.18, 11.0], "140 to 160": [12.8, 0.046, 4.3, 0.25, 15.6], "160 to 180": [9.4, 0.037, 2.5, 0.18, 13.2], "180 to 200": [4.7, 0.019, 0.6, 0.08, 7.6], "200 to 220": [3.6, 0.012, 0.3, 0.06, 5.0], "220 to 240": [0.2, 0.002, 0.0, 0.02, 0.5]}}, "dielectric_response": {"method": "Perturbation theory in r²SCAN+rVV10 by our DFT code, on one shifted k-point, with the ions' part from the harmonic modes at Γ. One soft mode can dominate that part in a cell, so these are medians over cells 1, 4 and 5.", "known_error": "These weren't checked against measurements, and defect levels in a quenched cell's gap can inflate them. In 99 chalcogenide cells the electronic constant was a median 6% above that of a method in VASP, and the static one 9%. In cells 1, 4 and 5, the program warned that the k-points may be too few for this response.", "electronic_dielectric_constant": 19.2, "static_dielectric_constant": 40.8, "mean_born_charges_e": {"Sb": 2.07, "Se": -2.61, "Te": -2.08}}, "notes_on_the_results": {"remarks": ["3 of the 6 melts showed Bragg peaks at first, and ended amorphous only when cooled again, faster."]}, "run_times": ["r²SCAN+rVV10 relaxation, perturbation theory with a field and Allen–Feldman sums in our DFT code, 3 runs (99 to 101 atoms): 3,054 to 3,850 s each on 16 vCPUs (AMD EPYC).", "r²SCAN+rVV10 relaxation, perturbation theory and Allen–Feldman sums in our DFT code, 3 runs (99 to 101 atoms): 3,130 to 3,618 s each on 16 vCPUs (AMD EPYC)."]}